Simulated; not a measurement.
{"formula": "Sr3CaTc2N6", "space_group": "P-3m1", "property": "effective masses", "method": {"name": "r²SCAN without spin–orbit coupling or phonons, as the bare bands' conductivity masses, averaged over each edge's carriers at 300 K", "program": "The DFT code and BoltzTraP2 26.3.1", "known_error": "In our tests against HSE06 with spin–orbit coupling, r²SCAN's mean masses were 8% off for the electrons of 12 semiconductors and 13% off for the holes of nine, which were mostly too light."}, "notes": ["A carrier's mass is the harmonic mean over directions.", "The distance to the next band is the least at one k-point, among the states within 0.1 eV of the edge.", "The remaining notes are on the crystal's structure and ground state.", "The gap in r²SCAN is typically 20 to 30% too narrow, by our tests."], "caution": "Some of these results are doubtful; see the notes after them.", "structure": {"cell": {"a": 6.124, "c": 6.888}, "sites": [["Sr", "1a", 0, 0, 0], ["Sr", "2d", "1/3", "2/3", 0.2894], ["Ca", "1b", 0, 0, 0.5], ["Tc", "2d", "1/3", "2/3", 0.7743], ["N", "6i", 0.1701, 0.8299, 0.7264]], "relaxed_in": "r²SCAN", "starting_structure": "a calculated one from the Alexandria database"}, "values": {"electron_mass_mₑ": 1.4, "electron_masses_by_direction_mₑ": {"in the ab plane": 1.4, "along c": 1.5}, "electron_density_of_states_mass_mₑ": 2.1, "effective_density_of_conduction_states_at_300_K_per_cm3": 7.8e+19, "conduction_bottom_at": "K", "distance_to_the_next_conduction_band_eV": 0.63, "hole_mass_mₑ": 2.7, "hole_masses_by_direction_mₑ": {"in the ab plane": 2.1, "along c": 5.9}, "hole_density_of_states_mass_mₑ": 3.2, "effective_density_of_valence_states_at_300_K_per_cm3": 1.4e+20, "valence_top_at": "A", "distance_to_the_next_valence_band_eV": 0.66}, "ground_state": {"method": "r²SCAN", "program": "dft", "energy_above_hull_meV_per_atom": 43, "magnetic_order": "none"}, "notes_on_the_results": {"notes": ["HSE06 puts the valence top at Γ, so the holes' masses may differ from these."]}, "run_times": {"this_property": ["r²SCAN single point with band energies (12 atoms, 4×4×4 k-mesh, bands at 38 k-points): 13 s on 4 vCPUs (Intel Xeon).", "r²SCAN single point with band energies, 4 runs (12 atoms, 4×4×4 k-mesh): from 6 s (bands at 123 k-points) to 17 s (bands at 320 k-points) on 16 vCPUs (Intel Xeon), summing to 46 s.", "BoltzTraP2, band interpolation and Boltzmann transport (12 atoms, 4 bands, 348 irreducible k-points): 6 s on 4 vCPUs (AMD EPYC).", "Together these used 14 vCPU-minutes."]}}